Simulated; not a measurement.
{"formula": "Tl2SeO4", "space_group": "Pnma", "property": "electric field gradients and quadrupole couplings", "method": {"name": "r²SCAN", "program": "dft", "known_error": "In our tests on 74 crystals, 83 quadrupole couplings of various elements lay typically 10% from the measured ones, and within 25% four times in five, though small ones can be far off."}, "notes": ["The gradients are for atoms at rest. Vzz is the tensor's principal value of largest size. A coupling is the size of eQVzz/h, for the isotope's tabulated quadrupole moment Q (Stone, IAEA, INDC(NDS)-0833, 2021). A site's number counts its element's sites in the structure's order.", "Spin–orbit coupling is left out, which can move the gradients at and beside Tl. In our tests it moved some heavy elements' by next to nothing, and Bi's in Bi₂Se₃ by over half.", "We haven't compared a gradient at Tl1 and Tl2 with measurement, so the known error doesn't cover it.", "The remaining notes are on the crystal's structure and ground state.", "The gap in r²SCAN is typically 20 to 30% too narrow, by our tests.", "With spin–orbit coupling a gap in r²SCAN is usually too narrow, so it needn't be nearer the real one than the gap without."], "caution": "The crystal's structure or ground state is in some doubt; see the notes after the results.", "structure": {"cell": {"a": 8.008, "b": 5.874, "c": 11.257}, "sites": [["Tl", "4c", 0.0153, 0.25, 0.2226], ["Tl", "4c", 0.3252, 0.25, 0.9186], ["Se", "4c", 0.2933, 0.25, 0.5712], ["O", "4c", 0.2537, 0.25, 0.4265], ["O", "4c", 0.4953, 0.25, 0.5982], ["O", "8d", 0.2077, 0.0176, 0.6277]], "relaxed_in": "r²SCAN", "starting_structure": "a measured one from the Crystallography Open Database"}, "values": {"sites": {"Tl1": {"Vzz_1e21_V_per_m2": -6.69, "asymmetry": 0.38}, "Tl2": {"Vzz_1e21_V_per_m2": 4.76, "asymmetry": 0.4}, "Se": {"Vzz_1e21_V_per_m2": 1.12, "asymmetry": 0.18}, "O1": {"Vzz_1e21_V_per_m2": 16.4, "asymmetry": 0.02, "Vzz_axis": "towards a neighbouring Se", "isotope": "17O", "quadrupole_coupling_size_MHz": 10.2, "highest_NQR_line_MHz": 3.05}, "O2": {"Vzz_1e21_V_per_m2": 17.5, "asymmetry": 0.04, "Vzz_axis": "towards a neighbouring Se", "isotope": "17O", "quadrupole_coupling_size_MHz": 10.8, "highest_NQR_line_MHz": 3.24}, "O3": {"Vzz_1e21_V_per_m2": 16.6, "asymmetry": 0.05, "Vzz_axis": "towards a neighbouring Se", "isotope": "17O", "quadrupole_coupling_size_MHz": 10.3, "highest_NQR_line_MHz": 3.09}}}, "ground_state": {"method": "r²SCAN", "program": "dft", "energy_above_hull_meV_per_atom": 0, "magnetic_order": "none"}, "notes_on_the_results": {"notes": ["By Löwdin's projections, O1's p orbital along the axis of Vzz holds 1.37 electrons, and the two across it 1.78 each on average; O2's p orbital along the axis of Vzz holds 1.35 electrons, and the two across it 1.80 each on average; O3's p orbital along the axis of Vzz holds 1.36 electrons, and the two across it 1.78 each on average. These counts move charge from anions to cations, so they compare only between sites with like neighbours, and to about 0.03 electron. In our tests such counts followed large changes of a gradient, but not always those of about 10%.", "The remaining notes are on the crystal's structure and ground state.", "The ground state's band edges weren't searched for again with spin–orbit coupling, so its gap with that may be too wide."]}, "run_times": {"this_property": ["r²SCAN single point with electric field gradients (28 atoms, 80 k-points): 12 s on 16 vCPUs (AMD EPYC).", "r²SCAN single point (28 atoms, 80 k-points): 23 s on 16 vCPUs (AMD EPYC).", "Together these used 9.3 vCPU-minutes."]}}